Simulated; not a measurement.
{"formula": "NaSn2MoF8", "space_group": "P-1", "property": "magnetic ordering temperature, exchange couplings and magnons", "method": {"name": "r²SCAN+U (U = 2.7 eV on Mo) fit to collinear orders' energies, with a classical Monte Carlo", "program": "The DFT code and UppASD 6.0.2", "known_error": "On oxides and fluorides with a U it was mostly too low, and came within a quarter of the measured ordering temperature for 7 of 9 in our first test but only 1 of 11 in a second, where it gave 0.1 to 2 times the measured one, and it was far too high for a ferromagnetic iodide."}, "notes": ["These values belong to the calculated collinear order, which may well not be the real one, and another order would have others.", "The couplings are from the energies of collinear orders, with the relaxed crystal held. 14 runs were made, in cells of up to 24 atoms. The k-meshes have 24 to 36 points.", "They are fitted to E = −Σ J e·e over pairs of unit vectors, so a positive J favours parallel spins. There are 7 couplings, out to 8.2 Å, which take in those of longer bonds. They have as many terms as there are energies, so nothing tests the fit.", "The Curie–Weiss temperature is much rougher than an ordering temperature, and can have the wrong sign where couplings compete.", "A coupling's neighbours are the number of such pairs that an atom of its first site has, on average.", "With the same couplings, quantum spins S would have mean-field and Curie–Weiss temperatures (S + 1)/S times as large as these classical ones.", "With a U the couplings and magnons may still be too strong. Classical spins order too low, which can hide that in the temperature.", "The values leave out spin–orbit coupling.", "The remaining notes are on the crystal's structure and ground state.", "The gap in r²SCAN+U may be too narrow, but a U on Mo or W can also open a gap in a crystal that is really a metal.", "r²SCAN+U can choose the wrong magnetic order, or give one to a crystal that really has none."], "caution": "The crystal's structure or ground state is in some doubt; see the notes after the results.", "structure": {"cell": {"a": 5.556, "b": 5.395, "c": 7.889, "alpha": 68.1, "beta": 65.15, "gamma": 76.93}, "sites": [["Na", "1a", 0, 0, 0], ["Sn", "2i", 0.4298, 0.4737, 0.7996], ["Mo", "1b", 0, 0, 0.5], ["F", "2i", 0.3564, 0.1886, 0.3483], ["F", "2i", 0.0812, -0.1348, 0.752], ["F", "2i", 0.2281, 0.6612, 0.4381], ["F", "2i", 0.2986, 0.6651, 0.0489]], "relaxed_in": "r²SCAN+U (U = 2.7 eV on Mo)", "starting_structure": "a calculated one from the Alexandria database"}, "values": {"curie_temperature_K": 0.68, "mean_field_temperature_K": 1.0, "curie_weiss_temperature_K": 1.0, "model_keeps_the_order": true, "magnon_bandwidth_meV": 0.38, "spin_wave_stiffness_meV_Å2": 0.83, "exchange_stiffness_pJ_per_m": 0.01, "mean_spins_with_what_they_induce_μB": {"Mo": 3.0}, "chief_couplings": [{"pair": "Mo–Mo", "distance_Å": 5.4, "neighbours": 2, "J_meV": 0.06}, {"pair": "Mo–Mo", "distance_Å": 5.56, "neighbours": 2, "J_meV": 0.07}, {"pair": "Mo–Mo", "distance_Å": 6.81, "neighbours": 2, "J_meV": -0.01}, {"pair": "Mo–Mo", "distance_Å": 7.5, "neighbours": 2, "J_meV": 0.0}, {"pair": "Mo–Mo", "distance_Å": 7.72, "neighbours": 2, "J_meV": 0.01}, {"pair": "Mo–Mo", "distance_Å": 7.89, "neighbours": 2, "J_meV": 0.0}, {"pair": "Mo–Mo", "distance_Å": 8.2, "neighbours": 2, "J_meV": 0.0}]}, "ground_state": {"method": "r²SCAN+U", "program": "dft", "energy_above_hull_meV_per_atom": 42, "magnetic_order": "ferromagnetic", "kind_of_order_is_decided_in_this_method": false}, "notes_on_the_results": {"notes": ["All of one atom's couplings add up to: Mo +0.27 meV.", "In the model this order is stable against every small turn, so no spiral, canting or other order lies lower.", "The magnons are from linear spin-wave theory without anisotropy. Their stiffness is the geometric mean of three principal values that run from 0.49 to 1.7 meV Å².", "The remaining notes are on the crystal's structure and ground state.", "The crystal's relaxation moved far from the starting structure.", "The magnetic order is undecided, since the lowest states are too close to rank with confidence.", "The gap depends on the order: in r²SCAN+U and on the same k-points, another state, with opposed spins and no net moment, has a gap that is 0.12 eV wider."]}, "run_times": {"this_property": ["r²SCAN+U single point, 14 runs (24 atoms, spin-polarised): from 12 s (30 k-points) to 43 s (36 k-points) on 16 vCPUs (Intel Xeon), summing to 3.8 min.", "UppASD, classical Heisenberg Monte Carlo temperature scan with the model's ground state and spin waves (1 spin and 7 couplings per cell, supercells of some thousands of spins): 19 s on 16 vCPUs (AMD EPYC).", "Together these used 66 vCPU-minutes."]}}